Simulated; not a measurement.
{"formula": "LaScPd2Sn2", "space_group": "P-3m1", "property": "optical response and colour of a metal", "method": {"name": "r²SCAN", "program": "dft", "known_error": "In our tests on 21 metals, its reflectance near 633 nm missed the measured one by 4 percentage points in the median, but by 19 to 28 in copper, TiN and AuAl₂, and in an earlier test by 38 in VN."}, "notes": ["The spectrum is that of independent particles, without local fields or spin–orbit coupling. The free electrons' damping isn't calculated, but taken as 0.1 eV. The transitions between bands are smeared by 0.1 eV, and their lifetimes, which would smooth peaks and dips, are left out.", "A reflectance is a flat surface's at normal incidence, and the colour is that of its mirror reflection in daylight. They and ε are means over polarisations. The film is free-standing and has that mean ε, and the sunlight is AM1.5G. The sphere is far smaller than the wavelength, and a value for a range is a mean over photon energy. The dip is the lowest clear local minimum from 390 to 750 nm, and its place is only rough.", "r²SCAN misplaces the f levels of La, so the transitions from or to them are unreliable.", "The lowest plasmon is taken as the first energy at which ε₁ rises through zero with an ε₂ under 2, or under 5 if that zero is sharp. The strongest peak of energy loss can lie far higher. Over 8 eV ε₁ often grazes zero, so the plasmon can be many eV wide, and another zero could have counted. Its energy hasn't been tested against measurement."], "structure": {"cell": {"a": 4.616, "c": 7.366}, "sites": [["La", "1a", 0, 0, 0], ["Sc", "1b", 0, 0, 0.5], ["Pd", "2d", "1/3", "2/3", 0.3253], ["Sn", "2d", "1/3", "2/3", 0.7174]], "relaxed_in": "r²SCAN", "starting_structure": "a guess, made by putting other elements into a known structure and scaling its cell"}, "values": {"unscreened_plasma_energy_of_free_electrons_eV": 3.82, "least_unscreened_plasma_energy_over_polarisations_eV": 3.62, "polarisation_of_plasmon_and_onset": "none, as they are those of the mean ε", "lowest_plasmon_eV": 12.63, "interband_onset_eV": null, "reflectance_percent": {"450 nm": 43, "550 nm": 43, "633 nm": 39, "650 nm": 39}, "permittivity_at_633_nm": {"ε1": 5.4, "ε2": 12}, "dip_in_reflectance": {"wavelength_nm": 650, "reflectance_percent": 38}, "interband_ε2": {"0.5 eV": 24, "0.75 eV": 30, "1 eV": 18, "1.25 eV": 13, "1.5 eV": 16, "2 eV": 12, "3 eV": 9.4, "5 eV": 9.9}, "colour_CIELAB": {"L*": 72, "a*": -4, "b*": -1, "C*": 4}, "sunlight_absorbed_by_an_opaque_piece_percent": 52, "daylight_through_a_10_nm_film_percent": 32, "width_of_hyperbolic_range_eV": 0.0, "absorption_of_a_small_sphere_in_water_um2_per_um3": {"400 to 700 nm": 18, "700 to 1350 nm": 8.2}, "mean_interband_ε2_from_800_to_2500_nm": 20}, "ground_state": {"method": "r²SCAN", "program": "dft", "energy_above_hull_meV_per_atom": 0, "magnetic_order": "none"}, "notes_on_the_results": {"notes": ["The free electrons' plasma energy is 3.82 eV (3.9 across c and 3.6 along c). The mean ε₁ first rises through zero at 1.25 eV, but with an ε₂ of 14 that is too damped to count as a plasmon. The lowest zero that is sharp, or has little loss, is the plasmon at 12.63 eV.", "Up to 8 eV, the mean ε₂ of the transitions between bands has local peaks of 30 at 0.7 eV, 18 at 1.6 eV, 15 at 2.4 eV and 11 at 4.6 eV. It is already over 1 at 0.3 eV, the lowest energy that is looked at, so no onset is given. A clear window, in which it stays under 1 just above the plasmon, is looked for only where the plasmon lies under 5 eV.", "At 633 nm, depending on the polarisation, it reflects 37% across c and 43% along c, a contrast of 6 points.", "Between 0.5 and 5 eV, a small sphere of it in water absorbs with its most prominent peak at 3.10 eV, where its cross-section for each volume is 29 μm² per μm³ and ε is 1.4 + 7.7i. By 5 eV that cross-section has risen further, to 49. The sphere's plasmon needs ε₁ near −3.5 and a small ε₂.", "From 2.38 eV to 2.75 eV, ε₁ is negative for one polarisation and positive for another, and that is the widest of several such stretches. But to count as hyperbolic it has to be larger in size than ε₂ in both, and no such range is 0.05 eV wide. Within that stretch it comes nearest at 2.56 eV, where ε is 2.7 + 15i across c and −1.4 + 11i along c."]}, "run_times": {"this_property": ["r²SCAN single point with independent-particle optics (6 atoms, 450 k-points, 110 bands, k·p interpolation between the k-points): 75 s on 4 vCPUs (AMD EPYC)."]}}